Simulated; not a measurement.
{"formula": "Ir8Pd", "space_group": "I4/mmm", "property": "electric field gradients and quadrupole couplings", "method": {"name": "r²SCAN", "program": "our DFT code", "known_error": "These runs use's own PAW data, which differ from the ground state's."}, "notes": ["The gradients are for atoms at rest. Vzz is the tensor's principal value of largest size. A coupling is the size of eQVzz/h, for the isotope's tabulated quadrupole moment Q (Stone, IAEA, INDC(NDS)-0833, 2021). A site's number counts its element's sites in the structure's order.", "Spin–orbit coupling is left out, which can move the gradients at and beside Ir. In our tests it moved some heavy elements' by next to nothing, and Bi's in Bi₂Se₃ by over half."], "caution": "Some of these results are doubtful; see the notes after them.", "structure": {"cell": {"a": 8.172, "c": 3.846}, "sites": [["Pd", "2a", 0, 0, 0], ["Ir", "8h", 0.3297, 0.3297, 0], ["Ir", "8i", 0.3358, 0, 0]], "relaxed_in": "r²SCAN", "starting_structure": "a guess, made by putting other elements into a known structure and scaling its cell"}, "values": {"sites": {"Pd": {"Vzz_1e21_V_per_m2": -0.68, "asymmetry": 0.0, "isotope": "105Pd", "quadrupole_coupling_size_MHz": 10.9, "highest_NQR_line_MHz": 3.27}, "Ir1": {"Vzz_1e21_V_per_m2": 2.93, "asymmetry": 0.43, "Vzz_axis": "along c", "isotope": "191Ir", "quadrupole_coupling_size_MHz": 57.9, "highest_NQR_line_MHz": 29.8}, "Ir2": {"Vzz_1e21_V_per_m2": 2.57, "asymmetry": 0.22, "Vzz_axis": "at right angles to c (along its bonds to Ir and Pd)", "isotope": "191Ir", "quadrupole_coupling_size_MHz": 50.8, "highest_NQR_line_MHz": 25.6}}}, "ground_state": {"method": "r²SCAN", "program": "our DFT code", "energy_above_hull_meV_per_atom": 51, "magnetic_order": "none"}, "notes_on_the_results": {"notes": ["At Ir2, a coarser mesh of k-points changes the gradient by 6%.", "By Löwdin's projections in our DFT code, Ir1's d orbitals hold 7.86 electrons, and dxy + dx²−y² − (dxz + dyz)/2 − dz² is +0.02, with z along the axis of Vzz; Ir2's d orbitals hold 7.86 electrons, and dxy + dx²−y² − (dxz + dyz)/2 − dz² is −0.01, with z along the axis of Vzz. These counts move charge from anions to cations, so they compare only between sites with like neighbours, and to about 0.03 electron. A positive imbalance makes Vzz more positive, but uneven p orbitals, which aren't counted, often outweigh it.", "The gradient at Pd is what is left of large parts that cancel. In our repeats of gradients over 0.3 × 10²¹ V/m² that passed our other checks, our DFT code's and VASP's sizes differed by over a quarter at 3 of 36 sites of Pd.", "The gradient at Ir1 and Ir2 is less sure than the known error says.", "At Pd, a coarser mesh of k-points may change the gradient by up to a quarter, or by 0.04 × 10²¹ V/m² where it is small."]}, "run_times": {"this_property": ["Our DFT code, r²SCAN single point with electric field gradients (9 atoms, 3,000 k-points): 1.9 min on 4 vCPUs (Intel Xeon).", "Our DFT code, r²SCAN single point with electric field gradients on a coarser k-mesh as a check (9 atoms, 1,536 k-points): 76 s on 4 vCPUs (Intel Xeon).", "Our DFT code, r²SCAN single point (9 atoms, 648 k-points): 26 s on 4 vCPUs (AMD EPYC).", "Together these used 14 vCPU-minutes."]}}